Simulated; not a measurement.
{"formula": "AgCu3Pd4O12", "space_group": "Im-3", "property": "relaxed structure and formation energy", "method": {"name": "r²SCAN+U (U = 3 eV on Cu)", "program": "dft", "known_error": "On oxides, oxysalts and halides of mono- and divalent Cu in our tests, each left out of the fit of its elements' energies, it missed measured formation enthalpies by 0.02 eV per atom on average. Its competing phases and elements may have used any of our builds. Put on one zero, their energies agreed within 0.13 meV per atom in nine of ten, but about one magnetic run in fifty ended in another state."}, "notes": ["A learned potential took the relaxation's first steps, and DFT finished it. No distortion of lower symmetry was looked for, except any that an order of spins or orbitals brings, so the crystal may be unstable against one.", "The hull is built from a list of measured and predicted phases of these elements, in the same method. Most of those were relaxed by a learned potential and then loosely by DFT, which in a few left the potential's cell as it was.", "The energies of the metals with a U, and of O₂, F₂ and Cl₂, each have a shift that is fitted to measured formation enthalpies.", "The states at the Fermi level are averaged over about 0.1 eV.", "The formation energy is relative to fcc Ag, Cu's fitted energy, fcc Pd (ferromagnetic in r²SCAN, unlike the real metal; the moments lower that metal by about 10 meV per Pd atom) and O₂'s fitted energy.", "Our list of phases has no other structure of this formula, so none was compared.", "r²SCAN+U can choose the wrong magnetic order, or give one to a crystal that really has none."], "caution": "Some of these results are doubtful; see the notes after them.", "values": {"formation_energy_eV_per_atom": -0.529, "energy_above_hull_meV_per_atom": 87, "band_gap_eV": 0.0, "states_at_fermi_level_per_eV_per_atom": 0.39, "unenhanced_sommerfeld_coefficient_mJ_per_K2_per_mol_of_atoms": 0.91, "density_g_per_cm3": 7.38, "volume_Å3_per_atom": 10.31, "magnetic_order": "antiferromagnetic", "kind_of_order_is_decided_in_this_method": true, "net_moment_μB_per_formula_unit": 0.0, "dimensions_of_bonding": 3, "is_polar": false, "nearest_neighbours_Å": {"Cu–O": 1.88, "Pd–O": 2.01, "Ag–O": 2.7}, "neighbours": {"Ag": "12 O at 2.70 Å [AgO₁₂ icosahedron]", "Cu": "4 O at 1.88 Å [CuO₄ square]", "Pd": "6 O at 2.01 Å [PdO₆ octahedron]", "O": "1 Cu at 1.88 Å, 2 Pd at 2.01 Å and 1 Ag at 2.70 Å"}, "shortest_distances_of_other_pairs_Å": {"Ag–Pd": 3.22, "Cu–Pd": 3.22, "Ag–Cu": 3.72, "Cu–Cu": 3.72, "Pd–Pd": 3.72}, "lowest_mixture_of_other_formulas": [{"formula": "AgPd3O6", "space_group": "Cmmm", "share_of_atoms": 0.5, "formation_energy_eV_per_atom": -0.578, "structure_is_from": "OQMD"}, {"formula": "CuO", "space_group": "C2/c", "share_of_atoms": 0.267, "formation_energy_eV_per_atom": -0.813, "structure_is_from": "the Materials Project"}, {"formula": "CuPd3O6", "space_group": "Cmmm", "share_of_atoms": 0.167, "formation_energy_eV_per_atom": -0.661, "structure_is_from": "OQMD"}, {"formula": "O2", "share_of_atoms": 0.067}], "energy_above_that_mixture_meV_per_atom": 87}, "structure": {"cell": {"a": 7.444}, "sites": [["Ag", "2a", 0, 0, 0], ["Cu", "6b", 0, 0.5, 0.5], ["Pd", "8c", 0.25, 0.25, 0.25], ["O", "24g", 0, 0.1748, 0.3174]], "relaxed_in": "r²SCAN+U (U = 3 eV on Cu)", "before_relaxation": {"source": "a calculated one from the Open Quantum Materials Database", "space_group": "Im-3", "cell": {"a": 7.472}, "sites": [["Ag", "2a", 0, 0, 0], ["Cu", "6b", 0, 0.5, 0.5], ["Pd", "8c", 0.25, 0.25, 0.25], ["O", "24g", 0, 0.1695, 0.3179]]}}, "notes_on_the_results": {"notes": ["Through its 12 O, Ag shares faces with 8 Pd, and edges with 6 Cu. Through its 4 O, Cu shares edges with 2 Ag, and corners with 8 Pd. Through its 6 O, Pd shares faces with 2 Ag, and corners with 6 Cu and 6 Pd (Pd–O–Pd 136°).", "Occupations of the d shells' natural orbitals, out of 1 for each spin, with U = 3 eV on Cu: Cu, majority 0.99 × 3, 0.98, 0.86 and minority 0.99 × 3, 0.98, 0.47.", "The electrons with a U may settle in several states, and this is the lowest that a search found in this cell.", "The crystal comes out as a metal with its U, which suits insulators: a U favours moments, and an order of charges or orbitals that would open a gap can be missed."]}, "run_times": {"relaxation_and_ground_state": ["The learned potential PET-MAD, first guess at the structure, which DFT may not use (20 atoms): 18 s on 4 vCPUs (Intel Xeon).", "r²SCAN+U single point, 9 runs (20 atoms): from 9 s (5×5×5 k-mesh, light settings) to 28 s (6×6×6 k-mesh, spin-polarised, light settings) on 4 vCPUs (Intel Xeon), summing to 2.8 min.", "r²SCAN+U single point, 12 runs (spin-polarised): from 11 s (20 atoms, 5×5×5 k-mesh, light settings) to 2.1 min (40 atoms, 256 k-points) on 16 vCPUs (Intel Xeon), summing to 11 min.", "r²SCAN+U search for the lowest filling of the orbitals, 2 runs (spin-polarised, light settings): 48 s (40 atoms, 2×2×2 k-mesh) and 2.1 min (20 atoms, 3×3×3 k-mesh) on 4 vCPUs (Intel Xeon).", "r²SCAN+U relaxation, 3 runs: from 16 s (20 atoms, 6×6×6 k-mesh, 5 steps) to 2.3 min (40 atoms, 5×5×5 k-mesh, spin-polarised, 5 steps) on 16 vCPUs (Intel Xeon), summing to 3.5 min.", "r²SCAN+U single point with band energies (40 atoms, 256 k-points, bands at 136 k-points, spin-polarised): 3.5 min on 16 vCPUs (Intel Xeon).", "Together these used 5.1 vCPU-hours."]}}